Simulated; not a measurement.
{"step": "RuI2* → RuI* + I*", "face": "Ru(0001)", "about": "Part of a network of reactions for the thermal atomic layer deposition of Ru on itself. The slab was cut from the crystal at rev-vdW-DF2's lattice (a = 2.711, c = 4.276 Å), and is 6.4 Å thick, with its lowest 50% of atoms held. In rev-vdW-DF2's tests of this slab with Cl, CO and an adatom, a finer k-mesh than the energies' moved an energy of adsorption by up to 0.01 eV (0.5%), a wider cell (where the site was the same) by 0.01 eV (0.6%), and more held layers by 0.07 eV (3.3%), where the percentages are of those energies' mean size.", "method": "Plane-wave PAW DFT in our DFT code. rev-vdW-DF2 made the structures and vibrations, from starts that learned potentials proposed, and r²SCAN+rVV10, optB88-vdW and RPBE are single points on those structures. optB88-vdW is close kin to rev-vdW-DF2, so their agreement shows little, and RPBE has no dispersion, so it binds large fragments too weakly. A star marks what is adsorbed. Each fragment is alone in its cell on a clean face, where a film that grows is crowded and rough. Energies are electronic, with no zero-point energy unless they say so. The slab is Ru64, with its lowest 32 atoms held, in a cell of 1.02 nm² by 22.5 Å, with a dipole correction. Its k-mesh is 2×2 shifted for structures and 3×3 shifted for energies, which are extrapolated from a Gaussian smearing of 0.2 eV. Each energy had a search for lower electronic states. rev-vdW-DF2's also tested for a magnet, and the other methods have spin only where it found one. Wavenumbers are with the slab held still, so by the reduced mass the stretch of a bond to one of its atoms is too low, by up to about half where that atom is much the lighter. Reactants and products are each at their lowest found, and apart, from runs that aren't among those timed here. Atoms count as bonded within 1.22 times the sum of their covalent radii plus 0.1 Å, and hollows of different stacking aren't told apart.", "search": "The learned potential PET-MAD began 18 scans and 40 guesses with the bonds half made, and refined the lowest, which it also tried at 24 other places. Another learned potential climbed from 32 copies of the lowest tops. DFT tried 3 of the lowest paths, and a lower one may exist. Moves between sites and conformers are taken to be faster than the step. One calculator jumped between all these structures, which is the likely cause of any warning on its trajectory's energy.", "known_errors": ["Against 15 barriers of small molecules on Ru, Rh, Ir and NiAl, derived from measurements (three are those of functionals that match molecular beams, one of them RPBE), the mean absolute error was 0.41 eV (46% of the mean size) in rev-vdW-DF2, 0.50 (55%) in r²SCAN+rVV10, 0.35 (39%) in optB88-vdW and 0.16 (18%) in RPBE. On average rev-vdW-DF2 put the 7 from the gas 0.56 eV (77%) too low, the 5 splittings on the surface 0.29 eV (31%) too low and the 3 recombinations 0.28 eV (22%) too high. In rev-vdW-DF2, 29 differences between them of over 0.2 eV (0.87 on average) were 58% off, and 86% had the right sign. So rev-vdW-DF2 missed our pass mark (0.2 eV and 25%, with differences under 50% off and 85% right in sign). RPBE met it. Trends between faces are barely tested. No measured case had a halogen, a precursor or a large ligand, or was on Mo or a silicide.", "In all 26 whole reactions that were checked against tabulated enthalpies (of metal halides, carbonyls and RuO₄), all four methods put the way from the gaseous precursor to the film too far uphill, by a mean 1.6 to 1.9 eV a molecule (47% to 57% of the mean size). Their spread doesn't show this error, and how it's shared among the steps is unknown.", "A random 162 steps were searched again on PET-MAD alone, about three times as hard and from another seed. In rev-vdW-DF2 its top was over 0.1 eV lower (about 14% of a typical barrier) in 24, and that much higher in 11. Only 10 of the lower ones were converged saddles that lead to the products, and those were at most 0.5 eV lower.", "As a test of the program alone, VASP made r²SCAN+rVV10 single points on the same structures for 1099 steps of smaller fragments without spin. Its barriers differed from our DFT code's by a mean 0.004 eV (0.6% of their mean size), and by at most 0.03."], "outcome": "The top is a saddle that was converged on DFT's forces, with a negative curvature along its mode. DFT relaxations from its two sides gave the structures before and after it. Those could stop at 0.05 eV/Å, so either may be a shelf and no true minimum.", "top_above_the_reactants_eV": {"rev-vdW-DF2": 0.05, "r²SCAN+rVV10": 0.05, "optB88-vdW": 0.06, "RPBE": 0.08, "range": "0.03 eV, of values near zero (0.01 eV without RPBE)"}, "reaction_energy_eV": {"rev-vdW-DF2": -0.02, "r²SCAN+rVV10": -0.05, "optB88-vdW": -0.06, "RPBE": -0.08, "range": "0.06 eV, of values near zero (0.04 eV without RPBE)", "signs": "too near zero to tell"}, "rates": {"about": "By transition-state theory, at kT/h over the highest in free energy of the top and the two sides, with no tunnelling, diffusion or count of equivalent paths. Where two fragments meet, a constant is per site, and is to be multiplied by both coverages. The adsorbate's atoms vibrate harmonically on a rigid slab, with imaginary modes and those under 50 cm⁻¹ raised to that, which understates the entropy of what is loosely bound.", "°C": [200, 300, 400], "forward": {"rev-vdW-DF2_zero_point_change_to_the_top_eV": 0.0, "rev-vdW-DF2_prefactor_over_the_top_at_300_°C_per_s": "1.7e+12", "log10_rate_constant_per_s": {"rev-vdW-DF2": [11.7, 11.8, 11.9], "r²SCAN+rVV10": [11.7, 11.8, 11.9], "optB88-vdW": [11.7, 11.8, 11.9], "RPBE": [11.5, 11.6, 11.7], "range": [0.2, 0.2, 0.2], "range_without_RPBE": [0.0, 0.0, 0.0]}}, "backward": {"rev-vdW-DF2_zero_point_change_to_the_top_eV": 0.0, "rev-vdW-DF2_prefactor_over_the_top_at_300_°C_per_s": "1.6e+12", "log10_rate_constant_per_s": {"rev-vdW-DF2": [11.5, 11.6, 11.7], "r²SCAN+rVV10": [11.2, 11.4, 11.5], "optB88-vdW": [11.0, 11.2, 11.4], "RPBE": [10.6, 10.9, 11.1], "range": [0.9, 0.7, 0.6], "range_without_RPBE": [0.5, 0.4, 0.3]}}}, "in_rev-vdW-DF2": {"apart": {"RuI2*": "Ru to 4 Ru; I to 2 Ru (×2)", "RuI*": "Ru to 3 Ru; I to 1 Ru", "I*": "I to 3 Ru"}, "along_the_path": {"before": {"eV_against_the_top_on_the_structures_mesh": -0.05, "parting_Ru1–I2_Å": 2.78, "bonded": "Ru to 4 Ru; I to 2 Ru (×2)"}, "top": {"eV_against_the_top_on_the_structures_mesh": 0.0, "parting_Ru1–I2_Å": 3.18, "bonded": "Ru to 4 Ru; I to 3 Ru (×2)"}, "after": {"eV_against_the_top_on_the_structures_mesh": -0.1, "parting_Ru1–I2_Å": 4.05, "bonded": "Ru to 3 Ru; I to 3 Ru (×2)"}}, "at_the_top": {"bonds_to_the_slab_Å": {"Ru1–Ru(s)": [2.35, 2.35, 2.82, 3.04], "I2–Ru(s)": [2.68, 2.73, 3.06], "I3–Ru(s)": [2.69, 2.76, 3.19]}, "own_bonds_Å": {"Ru1–I2": 3.18, "Ru1–I3": 2.8}, "bader_charge_e": -0.28, "bader_charges_e": {"Ru1": 0.04, "I2": -0.17, "I3": -0.15}, "work_function_eV": {"clean": 5.3, "with_it": 4.52}, "d_band_centre_of_the_bonded_atoms_when_clean_eV": -1.46, "largest_move_of_a_slab_atom_Å": 0.17, "wavenumbers_cm-1": "44i 34 65 70 94 115 126 129 189", "structure_Å": "Ru1 0.00 0.00 1.82; I2 1.80 2.57 2.33; I3 -1.42 -2.34 2.39; Ru(s) 0.94 -1.19 0.02; Ru(s) -0.62 1.39 0.04; Ru(s) 2.14 1.22 0.04; Ru(s) -1.94 -1.06 0.07; Ru(s) 0.77 3.63 0.03; Ru(s) 3.52 3.59 0.01; Ru(s) -3.28 -3.41 0.02; Ru(s) -0.55 -3.47 0.02"}}, "doubts": ["Some of these results are doubtful; see the notes after them."], "notes_on_the_results": {"doubts": ["RuI* has a pose 0.17 eV lower in rev-vdW-DF2 that counts as broken, though its Ru–I distance is only 3.49 Å, so its energy depends on where a bond is taken to end."]}, "run_times": ["a search for a fragment's poses with the learned potential PET-MAD (67 atoms): 118 s on 16 vCPUs (AMD EPYC).", "a search for a step's saddles with the learned potential PET-MAD (67 atoms): 398 s on 16 vCPUs (AMD EPYC).", "rev-vdW-DF2 search for a saddle and its ends in our DFT code, with the learned potential PET-MAD choosing the steps (67 atoms): 502 s on 16 vCPUs (AMD EPYC).", "rev-vdW-DF2 relaxation of a slab in our DFT code (64 atoms): 29 s on 16 vCPUs (AMD EPYC).", "rev-vdW-DF2 single point on a slab in our DFT code, with a search for lower electronic states, 3 runs (64 to 67 atoms): 16 to 310 s each on 16 vCPUs (AMD EPYC).", "r²SCAN+rVV10 single point on a slab in our DFT code, with a search for lower electronic states, 2 runs (64 to 67 atoms): 105 to 130 s each on 16 vCPUs (AMD EPYC).", "optB88-vdW single point on a slab in our DFT code, with a search for lower electronic states, 2 runs (64 to 67 atoms): 32 to 35 s each on 16 vCPUs (AMD EPYC).", "RPBE single point on a slab in our DFT code, with a search for lower electronic states, 2 runs (64 to 67 atoms): 24 to 30 s each on 16 vCPUs (AMD EPYC).", "searches for saddles and their ends with a learned potential, and not DFT (67 atoms): 15 s on one shared H100.", "rev-vdW-DF2 force constants of an adsorbate by finite differences in our DFT code (67 atoms): 194 s on 16 vCPUs (AMD EPYC)."]}